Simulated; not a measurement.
{"series": "the step X–Cl + H₂O → X–OH + HCl (X is the site's own atom), at the dangling bonds in a stack of Si₄O₅N₂ on Si(001)", "what_changes": "the site", "about": "These values are gathered from the members' own records, and the series may have further members that aren't given here. A pair of members is compared in the methods that have both. The methods disagree on it if two put it in opposite orders, each by more than any stated margin, and it's otherwise too close to tell if one is within that margin. Signs are counted likewise. A percentage is null where the mean size is within the margin. Agreement between methods doesn't show that they're right.", "quantities": [{"quantity": "the barrier from the start, in eV", "methods_and_checks": ["Plane-wave PAW DFT, with waves that fade out about a cutoff of 510 eV and end at 561, the one k-point (¼, ¼, ¼) and 0.01 eV of Gaussian smearing. A learned potential proposed each route, and r²SCAN and HSE06 each relaxed its ends and its elastic band, unless a member's note says otherwise. The other hybrids are single points on HSE06's path, and the other functionals on r²SCAN's. Each member has its own lowest route, so the partner atoms can differ, as well as what the series changes. A route has a start and an end. Each is this route's own local minimum, with the reactants or the products side by side, and their lowest form can lie well under it. A site alone was relaxed once from the clean stack's structure, with no search for lower forms. Against 10 measured activation energies of H₂'s reaction with dangling bonds and of the H's loss, with zero-point terms, HSE06 was 0.35 eV off on average (16% of their size). That missed our marks, but beat predicting no change between like cases. The others' mean misses were: HISS 0.36 eV (17%), r²SCAN 0.39 eV (18%). At the Si and Ge of a channel, its barriers counted from H₂ in the gas were on average 0.33 eV too low (21%), and its energies to free an H atom 0.48 eV too high (18%). Some of the measured barriers count from H₂ dissolved in the oxide, which could move that first error by 0.1 eV (6%) either way. Those are all in Si, SiGe, SiC or SiO₂, and no other material's, passivant's or step's energy was checked."], "members": [{"member": "a dangling bond on Si, backed by two N and one O, at H148, 4.1 Å into the amorphous Si₄O₅N₂ from interface 1, Si(001) under Si₄O₅N₂", "note": "In HSE06 and r²SCAN the program warned that an end may lie above its minimum, which would make the barrier from it too low. In HSE06 the path dips at least 0.06 eV under its start on that side of the top, so the barrier from that dip is higher. In r²SCAN the path dips at least 0.05 eV under its start on that side of the top, so the barrier from that dip is higher.", "HSE06": 0.73, "HISS": 0.78, "r²SCAN": 0.72, "r²SCAN+rVV10": 0.72, "RPBE": 0.83}, {"member": "a dangling bond on Si, backed by two N and one O, at H150, 1.9 Å into the amorphous Si₄O₅N₂ from interface 1, Si(001) under Si₄O₅N₂", "note": "In HSE06 the path passes a well of at least 0.24 eV, so it is more than one step, and only one of its tops was climbed. In r²SCAN the path passes a well of at least 0.26 eV, so it is more than one step, and only one of its tops was climbed.", "HSE06": 1.77, "HISS": 1.84, "r²SCAN": 1.71, "r²SCAN+rVV10": 1.68, "RPBE": 1.77}], "agreement": {"margin": 0.05, "all methods": {"on_each_member's_sign": {"agree": 2, "disagree": 0}, "on_each_pair's_order": {"agree": 1, "disagree": 0}}, "HISS against HSE06": {"on_each_member's_sign": {"agree": 2, "disagree": 0}, "on_each_pair's_order": {"agree": 1, "disagree": 0}, "mean_difference": 0.06, "mean_absolute_difference_as_percent_of_the_mean_size": 4.8, "mean_absolute_difference_in_changes_between_members_as_percent_of_their_mean_size": 1.9}, "r²SCAN against HSE06": {"on_each_member's_sign": {"agree": 2, "disagree": 0}, "on_each_pair's_order": {"agree": 1, "disagree": 0}, "mean_difference": -0.035, "mean_absolute_difference_as_percent_of_the_mean_size": 2.8, "mean_absolute_difference_in_changes_between_members_as_percent_of_their_mean_size": 4.8}, "r²SCAN+rVV10 against HSE06": {"on_each_member's_sign": {"agree": 2, "disagree": 0}, "on_each_pair's_order": {"agree": 1, "disagree": 0}, "mean_difference": -0.05, "mean_absolute_difference_as_percent_of_the_mean_size": 4.0, "mean_absolute_difference_in_changes_between_members_as_percent_of_their_mean_size": 7.7}, "RPBE against HSE06": {"on_each_member's_sign": {"agree": 2, "disagree": 0}, "on_each_pair's_order": {"agree": 1, "disagree": 0}, "mean_difference": 0.05, "mean_absolute_difference_as_percent_of_the_mean_size": 4.0, "mean_absolute_difference_in_changes_between_members_as_percent_of_their_mean_size": 9.6}}}, {"quantity": "the reverse barrier, in eV", "methods_and_checks": ["Plane-wave PAW DFT, with waves that fade out about a cutoff of 510 eV and end at 561, the one k-point (¼, ¼, ¼) and 0.01 eV of Gaussian smearing. A learned potential proposed each route, and r²SCAN and HSE06 each relaxed its ends and its elastic band, unless a member's note says otherwise. The other hybrids are single points on HSE06's path, and the other functionals on r²SCAN's. Each member has its own lowest route, so the partner atoms can differ, as well as what the series changes. A route has a start and an end. Each is this route's own local minimum, with the reactants or the products side by side, and their lowest form can lie well under it. A site alone was relaxed once from the clean stack's structure, with no search for lower forms. Against 10 measured activation energies of H₂'s reaction with dangling bonds and of the H's loss, with zero-point terms, HSE06 was 0.35 eV off on average (16% of their size). That missed our marks, but beat predicting no change between like cases. The others' mean misses were: HISS 0.36 eV (17%), r²SCAN 0.39 eV (18%). At the Si and Ge of a channel, its barriers counted from H₂ in the gas were on average 0.33 eV too low (21%), and its energies to free an H atom 0.48 eV too high (18%). Some of the measured barriers count from H₂ dissolved in the oxide, which could move that first error by 0.1 eV (6%) either way. Those are all in Si, SiGe, SiC or SiO₂, and no other material's, passivant's or step's energy was checked."], "members": [{"member": "a dangling bond on Si, backed by two N and one O, at H148, 4.1 Å into the amorphous Si₄O₅N₂ from interface 1, Si(001) under Si₄O₅N₂", "note": "In HSE06 and r²SCAN the program warned that an end may lie above its minimum, which would make the barrier from it too low. In HSE06 the path dips at least 0.06 eV under its start on that side of the top, so the barrier from that dip is higher. In r²SCAN the path dips at least 0.05 eV under its start on that side of the top, so the barrier from that dip is higher.", "HSE06": 0.77, "HISS": 0.84, "r²SCAN": 0.79, "r²SCAN+rVV10": 0.78, "RPBE": 0.84}, {"member": "a dangling bond on Si, backed by two N and one O, at H150, 1.9 Å into the amorphous Si₄O₅N₂ from interface 1, Si(001) under Si₄O₅N₂", "note": "In HSE06 the path passes a well of at least 0.24 eV, so it is more than one step, and only one of its tops was climbed. In r²SCAN the path passes a well of at least 0.26 eV, so it is more than one step, and only one of its tops was climbed.", "HSE06": 2.11, "HISS": 2.24, "r²SCAN": 2.1, "r²SCAN+rVV10": 2.07, "RPBE": 1.96}], "agreement": {"margin": 0.05, "all methods": {"on_each_member's_sign": {"agree": 2, "disagree": 0}, "on_each_pair's_order": {"agree": 1, "disagree": 0}}, "HISS against HSE06": {"on_each_member's_sign": {"agree": 2, "disagree": 0}, "on_each_pair's_order": {"agree": 1, "disagree": 0}, "mean_difference": 0.1, "mean_absolute_difference_as_percent_of_the_mean_size": 6.9, "mean_absolute_difference_in_changes_between_members_as_percent_of_their_mean_size": 4.5}, "r²SCAN against HSE06": {"on_each_member's_sign": {"agree": 2, "disagree": 0}, "on_each_pair's_order": {"agree": 1, "disagree": 0}, "mean_difference": 0.005, "mean_absolute_difference_as_percent_of_the_mean_size": 1.0, "mean_absolute_difference_in_changes_between_members_as_percent_of_their_mean_size": 2.2}, "r²SCAN+rVV10 against HSE06": {"on_each_member's_sign": {"agree": 2, "disagree": 0}, "on_each_pair's_order": {"agree": 1, "disagree": 0}, "mean_difference": -0.015, "mean_absolute_difference_as_percent_of_the_mean_size": 1.7, "mean_absolute_difference_in_changes_between_members_as_percent_of_their_mean_size": 3.7}, "RPBE against HSE06": {"on_each_member's_sign": {"agree": 2, "disagree": 0}, "on_each_pair's_order": {"agree": 1, "disagree": 0}, "mean_difference": -0.04, "mean_absolute_difference_as_percent_of_the_mean_size": 7.6, "mean_absolute_difference_in_changes_between_members_as_percent_of_their_mean_size": 16.4}}}, {"quantity": "the reaction energy, in eV", "methods_and_checks": ["Plane-wave PAW DFT, with waves that fade out about a cutoff of 510 eV and end at 561, the one k-point (¼, ¼, ¼) and 0.01 eV of Gaussian smearing. A learned potential proposed each route, and r²SCAN and HSE06 each relaxed its ends and its elastic band, unless a member's note says otherwise. The other hybrids are single points on HSE06's path, and the other functionals on r²SCAN's. Each member has its own lowest route, so the partner atoms can differ, as well as what the series changes. A route has a start and an end. Each is this route's own local minimum, with the reactants or the products side by side, and their lowest form can lie well under it. A site alone was relaxed once from the clean stack's structure, with no search for lower forms. Against 10 measured activation energies of H₂'s reaction with dangling bonds and of the H's loss, with zero-point terms, HSE06 was 0.35 eV off on average (16% of their size). That missed our marks, but beat predicting no change between like cases. The others' mean misses were: HISS 0.36 eV (17%), r²SCAN 0.39 eV (18%). At the Si and Ge of a channel, its barriers counted from H₂ in the gas were on average 0.33 eV too low (21%), and its energies to free an H atom 0.48 eV too high (18%). Some of the measured barriers count from H₂ dissolved in the oxide, which could move that first error by 0.1 eV (6%) either way. Those are all in Si, SiGe, SiC or SiO₂, and no other material's, passivant's or step's energy was checked."], "members": [{"member": "a dangling bond on Si, backed by two N and one O, at H148, 4.1 Å into the amorphous Si₄O₅N₂ from interface 1, Si(001) under Si₄O₅N₂", "note": "In HSE06 and r²SCAN the program warned that an end may lie above its minimum, which would make the barrier from it too low. In HSE06 the path dips at least 0.06 eV under its start on that side of the top, so the barrier from that dip is higher. In r²SCAN the path dips at least 0.05 eV under its start on that side of the top, so the barrier from that dip is higher.", "HSE06": -0.04, "HISS": -0.06, "r²SCAN": -0.07, "r²SCAN+rVV10": -0.07, "RPBE": -0.01}, {"member": "a dangling bond on Si, backed by two N and one O, at H150, 1.9 Å into the amorphous Si₄O₅N₂ from interface 1, Si(001) under Si₄O₅N₂", "note": "In HSE06 the path passes a well of at least 0.24 eV, so it is more than one step, and only one of its tops was climbed. In r²SCAN the path passes a well of at least 0.26 eV, so it is more than one step, and only one of its tops was climbed.", "HSE06": -0.33, "HISS": -0.4, "r²SCAN": -0.39, "r²SCAN+rVV10": -0.39, "RPBE": -0.2}], "agreement": {"margin": 0.05, "all methods": {"on_each_member's_sign": {"agree": 1, "disagree": 0, "too_close_to_tell": 1}, "on_each_pair's_order": {"agree": 1, "disagree": 0}}, "HISS against HSE06": {"on_each_member's_sign": {"agree": 1, "disagree": 0, "too_close_to_tell": 1}, "on_each_pair's_order": {"agree": 1, "disagree": 0}, "mean_difference": -0.045, "mean_absolute_difference_as_percent_of_the_mean_size": 24.3, "mean_absolute_difference_in_changes_between_members_as_percent_of_their_mean_size": 17.2}, "r²SCAN against HSE06": {"on_each_member's_sign": {"agree": 1, "disagree": 0, "too_close_to_tell": 1}, "on_each_pair's_order": {"agree": 1, "disagree": 0}, "mean_difference": -0.045, "mean_absolute_difference_as_percent_of_the_mean_size": 24.3, "mean_absolute_difference_in_changes_between_members_as_percent_of_their_mean_size": 10.3}, "r²SCAN+rVV10 against HSE06": {"on_each_member's_sign": {"agree": 1, "disagree": 0, "too_close_to_tell": 1}, "on_each_pair's_order": {"agree": 1, "disagree": 0}, "mean_difference": -0.045, "mean_absolute_difference_as_percent_of_the_mean_size": 24.3, "mean_absolute_difference_in_changes_between_members_as_percent_of_their_mean_size": 10.3}, "RPBE against HSE06": {"on_each_member's_sign": {"agree": 1, "disagree": 0, "too_close_to_tell": 1}, "on_each_pair's_order": {"agree": 1, "disagree": 0}, "mean_difference": 0.08, "mean_absolute_difference_as_percent_of_the_mean_size": 43.2, "mean_absolute_difference_in_changes_between_members_as_percent_of_their_mean_size": 34.5}}}, {"quantity": "the top's height over the separated reactants, with the site neutral, any molecule in the gas and any carrier at the band edge of Si, in eV", "methods_and_checks": ["Plane-wave PAW DFT, with waves that fade out about a cutoff of 510 eV and end at 561, the one k-point (¼, ¼, ¼) and 0.01 eV of Gaussian smearing. A learned potential proposed each route, and r²SCAN and HSE06 each relaxed its ends and its elastic band, unless a member's note says otherwise. The other hybrids are single points on HSE06's path, and the other functionals on r²SCAN's. Each member has its own lowest route, so the partner atoms can differ, as well as what the series changes. A route has a start and an end. Each is this route's own local minimum, with the reactants or the products side by side, and their lowest form can lie well under it. A site alone was relaxed once from the clean stack's structure, with no search for lower forms. Against 10 measured activation energies of H₂'s reaction with dangling bonds and of the H's loss, with zero-point terms, HSE06 was 0.35 eV off on average (16% of their size). That missed our marks, but beat predicting no change between like cases. The others' mean misses were: HISS 0.36 eV (17%), r²SCAN 0.39 eV (18%). At the Si and Ge of a channel, its barriers counted from H₂ in the gas were on average 0.33 eV too low (21%), and its energies to free an H atom 0.48 eV too high (18%). Some of the measured barriers count from H₂ dissolved in the oxide, which could move that first error by 0.1 eV (6%) either way. Those are all in Si, SiGe, SiC or SiO₂, and no other material's, passivant's or step's energy was checked."], "members": [{"member": "a dangling bond on Si, backed by two N and one O, at H148, 4.1 Å into the amorphous Si₄O₅N₂ from interface 1, Si(001) under Si₄O₅N₂", "note": "In HSE06 and r²SCAN the program warned that an end may lie above its minimum, which would make the barrier from it too low. In HSE06 the path dips at least 0.06 eV under its start on that side of the top, so the barrier from that dip is higher. In r²SCAN the path dips at least 0.05 eV under its start on that side of the top, so the barrier from that dip is higher.", "HSE06": 0.75, "HISS": 0.73, "r²SCAN": 0.48, "r²SCAN+rVV10": 0.26, "RPBE": 1.29}, {"member": "a dangling bond on Si, backed by two N and one O, at H150, 1.9 Å into the amorphous Si₄O₅N₂ from interface 1, Si(001) under Si₄O₅N₂", "note": "In HSE06 the path passes a well of at least 0.24 eV, so it is more than one step, and only one of its tops was climbed. In r²SCAN the path passes a well of at least 0.26 eV, so it is more than one step, and only one of its tops was climbed.", "HSE06": 1.62, "HISS": 1.63, "r²SCAN": 1.38, "r²SCAN+rVV10": 1.15, "RPBE": 1.96}], "agreement": {"margin": 0.05, "all methods": {"on_each_member's_sign": {"agree": 2, "disagree": 0}, "on_each_pair's_order": {"agree": 1, "disagree": 0}}, "HISS against HSE06": {"on_each_member's_sign": {"agree": 2, "disagree": 0}, "on_each_pair's_order": {"agree": 1, "disagree": 0}, "mean_difference": -0.005, "mean_absolute_difference_as_percent_of_the_mean_size": 1.3, "mean_absolute_difference_in_changes_between_members_as_percent_of_their_mean_size": 3.4}, "r²SCAN against HSE06": {"on_each_member's_sign": {"agree": 2, "disagree": 0}, "on_each_pair's_order": {"agree": 1, "disagree": 0}, "mean_difference": -0.255, "mean_absolute_difference_as_percent_of_the_mean_size": 21.5, "mean_absolute_difference_in_changes_between_members_as_percent_of_their_mean_size": 3.4}, "r²SCAN+rVV10 against HSE06": {"on_each_member's_sign": {"agree": 2, "disagree": 0}, "on_each_pair's_order": {"agree": 1, "disagree": 0}, "mean_difference": -0.48, "mean_absolute_difference_as_percent_of_the_mean_size": 40.5, "mean_absolute_difference_in_changes_between_members_as_percent_of_their_mean_size": 2.3}, "RPBE against HSE06": {"on_each_member's_sign": {"agree": 2, "disagree": 0}, "on_each_pair's_order": {"agree": 1, "disagree": 0}, "mean_difference": 0.44, "mean_absolute_difference_as_percent_of_the_mean_size": 37.1, "mean_absolute_difference_in_changes_between_members_as_percent_of_their_mean_size": 23.0}}}]}